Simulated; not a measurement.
{"formula": "Cs2CoI4", "space_group": "Pnma", "property": "effective masses", "method": {"name": "r²SCAN+U+rVV10 without spin–orbit coupling or phonons, as the bare bands' conductivity masses, averaged over each edge's carriers at 300 K", "program": "The DFT code and BoltzTraP2 26.3.1"}, "notes": ["A carrier's mass is the harmonic mean over directions.", "The distance to the next band is the least at one k-point, among the states within 0.1 eV of the edge.", "The masses are averaged over magnetic domains.", "Spin–orbit coupling on its heavy atoms can change the masses markedly.", "The moments are held in their order, which a real crystal may have lost at 300 K. Another order, even of nearly the same energy, can halve or double a heavy mass.", "Values are capped at 50 mₑ. A heavier mass is only rough, and the interpolation's noise can make it far too light.", "These masses can depend strongly on the U, and with the same U two codes differed by a quarter in one of our tests. Real carriers in such a crystal may hop as small polarons, which are left out.", "The remaining notes are on the crystal's structure and ground state.", "In our tests on five chlorides and bromides, the gap in r²SCAN with a U was up to 1.5 eV too narrow.", "With spin–orbit coupling a gap in r²SCAN+U+rVV10 is usually too narrow, so it needn't be nearer the real one than the gap without.", "r²SCAN+U+rVV10 can choose the wrong magnetic order, or give one to a crystal that really has none."], "caution": "Some of these results are doubtful; see the notes after them.", "values": {"electron_mass_mₑ": 41, "electron_masses_by_direction_mₑ": {"along a": 19, "along b": "over 50", "along c": "over 50"}, "electron_density_of_states_mass_mₑ": 11, "effective_density_of_conduction_states_at_300_K_per_cm3": 9.3e+20, "distance_to_the_next_conduction_band_of_its_spin_eV": 0.0, "hole_mass_mₑ": 12, "hole_masses_by_direction_mₑ": {"along b": 7.7, "along c": 10, "along a": 31}, "hole_density_of_states_mass_mₑ": 8.5, "effective_density_of_valence_states_at_300_K_per_cm3": 6.2e+20, "distance_to_the_next_valence_band_of_its_spin_eV": 0.0}, "structure": {"cell": {"a": 10.806, "b": 8.198, "c": 14.219}, "sites": [["Cs", "4c", 0.0242, 0.25, 0.1634], ["Cs", "4c", 0.3681, 0.25, 0.8989], ["Co", "4c", 0.2644, 0.25, 0.5774], ["I", "4c", 0.1859, 0.25, 0.4043], ["I", "4c", 0.5038, 0.25, 0.6051], ["I", "8d", 0.1702, 0.5079, 0.6541]], "relaxed_in": "r²SCAN+U+rVV10 (U = 2.3 eV on Co)", "starting_structure": "a calculated one from the Materials Project"}, "ground_state": {"method": "r²SCAN+U+rVV10", "program": "dft", "energy_above_hull_meV_per_atom": 0, "magnetic_order": "antiferromagnetic"}, "notes_on_the_results": {"notes": ["Electrons: 19.2 mₑ along a, 81 along b and 120 along c, with a harmonic mean of 41.4. Their density-of-states mass, with all bands and valleys, is 11.1 mₑ. At the edge's own wavevector, the next band of its spin lies 0.02 eV higher. Among the states within 0.1 eV of the edge, that vertical distance falls to zero.", "The magnetic cell is twice as large as the crystal's primitive cell. That folds the bands, so the next band can be the same one, brought from another wavevector.", "A check of the slopes at some points suggests that the interpolation makes the holes about 12% too heavy.", "The remaining notes are on the crystal's structure and ground state.", "The ground state's band edges weren't searched for again with spin–orbit coupling, so its gap with that may be too wide."], "on_the_method": {"known_error": "We have no test on magnets or on bands as narrow as its electrons' and holes', whose masses depend strongly on the functional and the U, and whose real carriers often hop as small polarons."}}, "run_times": {"this_property": ["r²SCAN+U+rVV10 single point with band energies, 8 runs (56 atoms, 24 k-points, spin-polarised): from 3.7 min (bands at 11 k-points) to 54 min (bands at 160 k-points) on 16 vCPUs, summing to 3.0 h.", "BoltzTraP2, band interpolation and Boltzmann transport (56 atoms, 76 bands, 263 irreducible k-points): 6 s on 4 vCPUs (AMD EPYC).", "Together these used 49 vCPU-hours."]}}